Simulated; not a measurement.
{"formula": "Y4Pt2Zn5", "space_group": "P2/m", "property": "orbital make-up of the electronic states", "method": {"name": "r²SCAN, with Löwdin's projections of the states", "program": "our DFT code", "known_error": "In our tests on 61 crystals, our DFT code and VASP agreed within 0.05 eV on a centre and 1 point on a share nine times in ten, but another choice of orbitals often changes a share by 10 to 60% of itself, and typically moves a centre by 0.1 eV, or by 0.3 for an early metal's d and 0.7 for a metal's p."}, "notes": ["Our DFT code projects the states on free atoms' orbitals, made orthogonal by Löwdin's method, and our own script averages over energy, so counts and shares are approximate.", "A shell's centre is the mean energy of the middle 80% of its filled states, over all its element's atoms, and its marks are the means around their 10% and 90% points. Its count includes its share of the bonds, so a formally empty shell has one too.", "In our tests against measurement (in arXiv:1505.05245 and arXiv:2007.11150), r²SCAN put the d states of Zn and Cd 1.6 to 3.2 eV too high.", "Energies are from the Fermi level, and states are counted down to −12 eV, or −17 for Y 4d and Zn 3d. A shell may have gaps between its marks, so its centre is a mean and needn't be a level. Weight in a distant band can pull a mark far out, and the centre too.", "Densities of states are of both spins, and are converged to about 5%, except beside narrow peaks and in dips. Those at the Fermi level are averaged over about 0.1 eV, so beside a steep edge they take in its tail.", "The rest of the states lies in shells that aren't named, such as most elements' outer s, or in no orbital, as between the atoms. Most metals' empty p shells aren't projected on, so their neighbours' counts and shares take in part of that weight.", "The d shell of Y is wide enough to take in part of the neighbours' states, so its weight in the filled states and at the Fermi level can be too high.", "These states are calculated without spin–orbit coupling, which would split Pt 5d."], "structure": {"cell": {"a": 7.026, "b": 3.626, "c": 9.175, "beta": 93.29}, "sites": [["Y", "2m", 0.2502, 0, 0.5519], ["Y", "2m", 0.3231, 0, 0.1288], ["Pt", "2n", 0.4341, 0.5, 0.3505], ["Zn", "1b", 0, 0.5, 0], ["Zn", "2n", 0.0526, 0.5, 0.2958], ["Zn", "2n", 0.2908, 0.5, 0.8403]], "relaxed_in": "r²SCAN", "starting_structure": "a guess, made by putting other elements into a known structure and scaling its cell"}, "values": {"filled_shells": {"Y 4d": {"electrons_per_atom": 2.4, "centre_eV": -2.27, "lower_mark_eV": -5.3, "upper_mark_eV": -0.2}, "Pt 5d": {"electrons_per_atom": 9.0, "centre_eV": -3.71, "lower_mark_eV": -4.8, "upper_mark_eV": -2.4}, "Zn 3d": {"electrons_per_atom": 10.0, "centre_eV": -7.29, "lower_mark_eV": -7.7, "upper_mark_eV": -7.0}}, "states_at_the_fermi_level_per_eV_per_atom": 0.62, "mean_states_per_eV_per_atom_in_ranges_from_the_fermi_level": {"−1.5 to 0 eV": 0.48, "−0.3 to 0 eV": 0.63, "0 to 0.3 eV": 0.66, "0 to 1.5 eV": 0.6}, "shares_at_the_fermi_level_percent": {"Y 4d": 57, "Pt 5d": 5, "Zn 3d": 1, "the rest": 38}, "states_at_the_fermi_level_per_eV_per_atom_of_its_element": {"Y 4d": 0.97, "Pt 5d": 0.16, "Zn 3d": 0.009}}, "ground_state": {"method": "r²SCAN", "program": "our DFT code", "energy_above_hull_meV_per_atom": 140, "magnetic_order": "none"}, "notes_on_the_results": {"notes": ["Within 1.5 eV of the Fermi level the density of states, per eV and atom and averaged over about 0.1 eV, is highest (0.67) at +0.20 eV. Within 1.5 eV of the Fermi level it is lowest (0.29) at −1.35 eV."]}, "run_times": {"this_property": ["Our DFT code, r²SCAN single point with density of states (11 atoms, 200 k-points, 1,260-point k-mesh for the density of states): 36 s on 16 vCPUs (AMD EPYC)."]}}